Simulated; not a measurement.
{"formula": "Y3Sc4", "space_group": "C2/m", "property": "a calculation that gave no result", "of": {"calculation": "magnetocrystalline anisotropy", "settings": {"functional": "r2SCAN", "self-consistent": false}}, "method": {"name": "magnetocrystalline anisotropy, for the crystal as relaxed in r²SCAN", "program": "dft"}, "notes": ["The remaining notes are on the crystal's structure and ground state.", "r²SCAN can give a metal moments that are too large, or that the real one lacks, and can choose the wrong order."], "caution": "The crystal's structure or ground state is in some doubt; see the notes after the results.", "structure": {"cell": {"a": 10.766, "b": 4.965, "c": 7.604, "beta": 98.13}, "sites": [["Y", "2a", 0, 0, 0], ["Y", "4i", 0.4237, 0, 0.2856], ["Sc", "4i", 0.1465, 0, 0.4408], ["Sc", "4i", 0.2861, 0, 0.8504]], "relaxed_in": "r²SCAN", "starting_structure": "a calculated one from the Alexandria database"}, "ground_state": {"method": "r²SCAN", "program": "dft", "energy_above_hull_meV_per_atom": 104, "magnetic_order": "ferrimagnetic", "kind_of_order_is_decided_in_this_method": false}, "notes_on_the_results": {"notes": ["The anisotropy is not settled, since the spins' response to spin–orbit coupling could not be solved.", "The remaining notes are on the crystal's structure and ground state.", "The magnetic order is undecided, since the lowest states are too close to rank with confidence."]}, "run_times": {"this_calculation": ["r²SCAN single point with force-theorem magnetic anisotropy, stopped by an error, 2 runs (7 atoms, 240 k-points, spin-polarised): 69 s to 2.8 min each on 16 vCPUs."]}}